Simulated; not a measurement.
{"what": "Modifying a surface, as before an etch: added HCl, on diamond(111), with one H on each top C atom", "coverage": "3 HCl molecules in the cell, which is 3.4 per nm², or 3/16 for each (1×1) cell of the unreconstructed face", "series": "The coverage changes, through 1, 2, 3, 4 and 6 in the cell.", "method": "Plane-wave PAW DFT in our DFT code, with a smooth cutoff centred on 570 eV, a Γ-centred 3×3 mesh, a dipole correction, and Gaussian smearing of 0.02 eV, extrapolated to zero. Slabs and gases were relaxed in r²SCAN+rVV10. RPBE, rev-vdW-DF2 and HSE06 are single points on the r²SCAN+rVV10 structures and lattice, and of those only rev-vdW-DF2 has dispersion. The cell keeps the untreated lattice, so a modified layer can be strained. Energies have no zero-point, thermal or spin–orbit terms, and none is a barrier. Each slab's energy had a search for lower electronic states, spin-polarised ones included (a lighter one in HSE06). Each gas is the lowest of a few shapes, in each functional's own lowest spin, which needn't be the measured ground state.", "starting_surface": "C₉₆H₃₂, over 87.7 Å². The slab was cut from the bulk crystal, with 3 bilayers and an H-capped back. The lowest bilayer and its H are held.", "search": "Basin hopping with short anneals, on the learned potentials PET-MAD-XS and PET-MAD-S (1.6), which have no spin, tried 5,713 structures, with the added atoms on the surface, in its bonds and beneath it. From the lowest, 200 more were tried on another learned potential. The lowest structures at a neighbouring coverage (after a further search), with other added elements and at a lower coverage (with whole molecules added) were also tried here, first on a learned potential. The structure shown was missed by this coverage's own search, and made by adding whole molecules to a lower coverage's lowest. The surface's own atoms could move, but none was added or lost. A structure didn't count if a molecule had come off (but for a hydride that hydrogen bonds hold), if two like added atoms had bonded, if one lay among the held atoms, or if it stood over 6 Å above the starting top. DFT calculated 25 of them and relaxed 20, with PET-MAD-S choosing the optimiser's steps. The lowest in this cell needn't be the real surface's form, nor one that it can reach.", "known_errors": "This kind's check against measurements passed for structures, and missed for energies and levels. In r²SCAN+rVV10, 25 bond lengths of adatoms on metals, Si and Ge were off by a mean 1.3% (0.03 Å), and the commonest site was right in all 30 layers, though for I on Ni(100) the lowest structure was a rebuilt one, and not the measured overlayer. It overbound H, O, Cl and I on metals by a mean 12% of the bond to the free atom (0.41 eV in 14 cases, against a mark of 8%), and by 28% in the four with a halogen. On those 14, rev-vdW-DF2 erred by 12% and RPBE by 5%. They take the lowest calculated coverage, which can be below the measured one. In r²SCAN+rVV10, eight changes of a work function, ionisation energy or electron affinity were off by a mean 38% (0.51 eV, against a mark of 25%), and 11 of 12 measured signs were right. The largest error was 87% (2.6 eV), for O on diamond, where the search found a rebuilt layer that the real surface needn't have. No binding energy was checked on a semiconductor. Against nine measured enthalpies of reactions among main-group gases, the bare electronic energies were off by a mean 2% (0.16 eV) in r²SCAN+rVV10, 8% in RPBE, 5% in rev-vdW-DF2 and 2% in HSE06. Against four of tungsten's fluorides, which also lack spin–orbit coupling, r²SCAN+rVV10 overbound by a mean 7% (0.9 eV). Removal energies haven't been checked against measurements, and aren't etch rates. They can jump by several eV between coverages, with how well the hole heals. Of about 1,600 whose remaining atoms another calculation also reached, a fifth were over 10% lower with the rest in its lowest known form. RPBE's removal energies can be far below the others'. In one test each on Si, TiN and HfO₂, relaxing the slabs in RPBE at its own volume raised them by 1, 5 and 19% (up to 0.65 eV), which closed under a fifth of that difference. A second search, twice as hard and from another seed, ended over 0.05 eV a cell above or below the first in 3 of 78 plain overlayers, and in 33 of 76 rebuilt layers. Those 33 differed by a median 3% of the mean reaction energy (0.04 eV), and four by over 10%. On the same structures and one k-point, VASP differed from our DFT code by a mean 0.7% in both 173 reaction energies (0.01 eV) and 100 removal energies (0.03 eV). Lower structures can still have been missed. A rebuilt layer's shift of levels depends on the structure that its search ended in, which all the methods share. In 76 such layers a second search moved it by a mean 22% (0.24 eV) in r²SCAN+rVV10, and by up to 2 eV, with a change of sign. It moved 78 plain overlayers' shifts by a mean 4%, and seven of those by 0.05 to 0.5 eV.", "lowest_structure_in_r²SCAN+rVV10": "Back bonds broken in the cell: 1. Added atoms that lie beneath a neighbour, other than H on N, O or a halogen: 0. Still whole: 2 of the 3 HCl. A whole HCl that only dispersion holds didn't count, and would probably be lower.", "reaction_energies_eV (negative is downhill)": [{"reaction": "HCl(g) → HCl(surface, split or whole)", "mean_from_the_starting_surface": {"r²SCAN+rVV10": 0.72, "RPBE": 1.04, "rev-vdW-DF2": 0.72, "HSE06": 0.97}, "methods_on_its_sign": "they agree", "mean_from_2_to_3_in_the_cell": {"r²SCAN+rVV10": -0.3, "RPBE": -0.02, "rev-vdW-DF2": -0.28, "HSE06": -0.11}}], "taking_off_an_atom": {"about": "The energy to take one atom of the surface into the gas, alone or with ligands from within 5 Å. PET-MAD-S ranked up to 12 unlike atoms that have enough within that reach, mostly with only their own and the nearest others, and DFT relaxed what the easiest of those left behind. That had no further search, so each value is an upper bound on its reaction's energy in this cell. A lone atom was taken from a modified site. Bonds and moves are net changes, since a like atom can drop into the hole. Only these products were tried.", "from_the_starting_surface": [{"leaves_as": "CH(g)", "its_unpaired_electrons_in_r²SCAN+rVV10": 1, "energy_eV": {"r²SCAN+rVV10": 11.48, "RPBE": 10.68, "rev-vdW-DF2": 11.51, "HSE06": 11.79}, "methods_on_the_sign": "they agree", "bonds_cut": {"C–C": 3}, "its_ligands": "It had 1 of its 1 ligand already.", "atoms_tried": 2, "largest_move_of_the_rest_Å": 0.11}], "gave_no_value": ["CCl", "CCl₂"]}, "the_modified_layer": {"about": "All in r²SCAN+rVV10, as means over each group. For the surface's own atoms, two numbers are the values before and after the modification. Bonds are judged by distance. A back bond joins two of the starting surface's atoms, other than H and terminal groups, and counts as broken once it's 25% longer or another atom has gone into it. ICOHP (more negative for a stronger covalent bond, and not a bond energy) and the bond order ICOBI come from our DFT code's own, still provisional projection, and compare only between bonds of the same elements. Bader's charges are left out where their basins are in doubt. Löwdin's depend on the projection, and show only trends.", "added_atoms": [{"atoms": "2 Cl, bonded to 1 H", "height_over_those_Å": 0.22, "Bader_charge_e": -0.38, "Löwdin_charge_e": -0.21, "Cl–H": {"length_Å": 1.308, "ICOHP_eV": -7.5, "ICOBI": 0.84}}, {"atoms": "1 Cl, bonded to 1 C", "height_over_those_Å": 2.0, "Bader_charge_e": -0.38, "Löwdin_charge_e": -0.18, "Cl–C": {"length_Å": 1.997, "ICOHP_eV": -4.98, "ICOBI": 0.76}}, {"atoms": "2 H, bonded to 1 Cl", "height_over_those_Å": -0.22, "Bader_charge_e": 0.35, "Löwdin_charge_e": 0.24, "H–Cl": {"length_Å": 1.308, "ICOHP_eV": -7.5, "ICOBI": 0.84}}, {"atoms": "1 H, bonded to 1 C", "height_over_those_Å": 1.06, "Bader_charge_e": -0.03, "Löwdin_charge_e": 0.16, "H–C": {"length_Å": 1.057, "ICOHP_eV": -9.94, "ICOBI": 0.81}}], "lowest_and_highest_added_atom_over_the_starting_top_Å": [-2.2, 2.7], "mean_distance_to_the_nearest_like_added_atom_Å": {"H": 3.38, "Cl": 3.47}, "the_surface's_atoms": [{"atoms": "1 C, bonded to 1 Cl of the added atoms", "rise_Å": 1.01, "Bader_charge_e": [0.02, 0.03], "change_of_Löwdin_charge_e": 0.05, "back_bonds_an_atom": {"before": 4.0, "kept": 3.0, "broken": 1.0}, "kept_back_bonds": {"to": "C", "length_Å": [1.532, 1.583], "ICOHP_eV": [-10.78, -10.3], "ICOBI": [0.967, 0.967]}}, {"atoms": "1 C, bonded to 1 H of the added atoms", "rise_Å": -0.12, "Bader_charge_e": [0.0, 0.02], "change_of_Löwdin_charge_e": -0.11, "back_bonds_an_atom": {"before": 4.0, "kept": 3.0, "broken": 1.0}, "kept_back_bonds": {"to": "C", "length_Å": [1.54, 1.512], "ICOHP_eV": [-10.67, -11.15], "ICOBI": [0.948, 0.96]}}], "broken_back_bonds_in_the_cell": 1, "held_by_hydrogen_bonds_alone": {"HCl": 2}}, "levels_eV": {"about": "The edges are the highest filled and lowest empty levels on the mesh, from the vacuum over the top face. The whole slab's are often states of its untreated back, so the upper half's take only levels with a third or more of their weight above about the starting slab's middle, and can jump by 1 eV or more as a level crosses that share. They are a thin slab's, which may be surface states, and aren't the bulk's ionisation energy or electron affinity.", "edges": {"r²SCAN+rVV10": {"before": {"whole_slab": [-3.81, -0.7], "upper_half": [-3.81, -0.7]}, "after": {"whole_slab": [-4.9, -2.58], "upper_half": [-4.9, -2.58]}}, "HSE06": {"before": {"whole_slab": [-4.24, -0.72], "upper_half": [-4.24, -0.72]}, "after": {"whole_slab": [-5.35, -2.08], "upper_half": [-5.35, -2.08]}}}, "rise_of_the_vacuum_level_over_the_held_atoms'_potential": {"r²SCAN+rVV10": 1.05, "RPBE": 1.04, "rev-vdW-DF2": 0.99, "HSE06": 1.07}}, "other_structures": {"others_that_r²SCAN+rVV10_relaxed_to_within_0.01_to_0.2_eV_a_cell": 1, "some_with_other_sites_or_bonds (which needn't be the next lowest)": [{"r²SCAN+rVV10_energy_above_this_one_eV_a_cell": 1.92, "added_atoms": "3 H bonded to 1 C; 2 Cl bonded to 1 C; 1 Cl bonded to 1 H. Broken bonds of the surface's own: 3."}]}, "structure": {"about": "Relaxed in r²SCAN+rVV10, in Cartesian Å, and without its 32 deepest atoms.", "cell": [[10.062, 0.0, 0.0], [-5.031, 8.714, 0.0], [0.0, 0.0, 26.0]], "added": ["H 0.02 0.26 11.51", "Cl 8.26 1.71 11.47", "Cl -4.01 8.15 11.46", "H 7.50 0.75 10.97", "Cl 1.24 7.97 10.22", "H 1.26 7.99 6.61"], "others": ["H 6.29 1.27 8.91", "H 2.99 6.99 8.91", "H -0.47 6.99 8.91", "H 3.75 0.74 8.83", "H 1.26 5.06 8.83", "H 8.83 0.74 8.82", "H 6.29 5.08 8.81", "H 2.52 2.91 8.81", "H -0.01 2.90 8.80", "H 5.01 2.93 8.80", "H -1.27 5.05 8.80", "H 3.78 5.06 8.80", "H 1.26 0.72 8.80", "H -2.55 7.27 8.80", "H 7.57 2.93 8.80", "H 5.06 7.27 8.80", "C 1.26 7.99 8.22", "C 6.29 0.83 7.91", "C 2.60 7.21 7.91", "C -0.09 7.21 7.91", "C 3.77 0.73 7.72", "C 1.26 5.07 7.72", "C 8.81 0.73 7.72", "C 6.29 5.08 7.70", "C 2.52 2.90 7.70", "C 0.00 2.90 7.70", "C 1.26 0.73 7.70", "C 5.02 2.91 7.70", "C 7.55 2.91 7.70", "C -1.26 5.07 7.70", "C -2.53 7.26 7.70", "C 3.78 5.07 7.70", "C 5.04 7.26 7.70", "C 5.03 1.44 7.25", "C 2.50 5.81 7.24", "C 0.01 5.81 7.24", "C 7.55 1.44 7.24", "C -1.25 7.99 7.24", "C 3.76 7.99 7.24", "C 1.26 3.63 7.22", "C 2.51 1.45 7.22", "C -2.52 5.81 7.22", "C 6.29 3.63 7.22", "C 0.00 1.45 7.21", "C 5.03 5.81 7.21", "C 3.77 3.63 7.21", "C -1.26 3.63 7.20", "C -3.77 7.99 7.20", "C 5.04 1.44 5.68", "C 2.51 5.82 5.68", "C 0.00 5.82 5.68", "C -1.24 7.98 5.68", "C 7.54 1.44 5.68", "C 3.76 7.98 5.68", "C 1.26 3.63 5.67", "C 2.52 1.45 5.67", "C 0.00 1.45 5.67", "C 6.29 3.63 5.67", "C -2.51 5.81 5.67", "C 5.03 5.81 5.67", "C 3.77 3.63 5.67", "C -1.26 3.63 5.67", "C -3.77 7.99 5.67", "C 1.26 7.99 5.55", "C 6.29 2.18 5.16", "C -1.25 6.54 5.16", "C 3.77 6.54 5.16", "C 2.51 4.36 5.16", "C 3.78 2.18 5.16", "C 0.00 4.36 5.16", "C 8.80 2.18 5.16", "C -2.51 8.71 5.16", "C 5.03 8.71 5.16", "C 1.26 2.18 5.16", "C -2.52 4.36 5.15", "C 5.03 4.36 5.15", "C -3.77 6.54 5.15", "C 1.26 6.53 5.14", "C 5.03 0.00 5.14", "C 7.55 0.00 5.14", "C -1.26 6.54 3.61", "C 2.52 0.00 3.61", "C 1.26 2.18 3.61", "C 0.00 4.36 3.61", "C 1.26 6.54 3.61", "C 5.03 0.00 3.61", "C 3.77 2.18 3.61", "C 2.52 4.36 3.61", "C 3.77 6.54 3.61", "C 7.55 0.00 3.61", "C 6.29 2.18 3.61", "C 5.03 4.36 3.61", "C 6.29 6.54 3.61", "C 0.00 0.00 3.61", "C -1.26 2.18 3.61", "C -2.52 4.36 3.61"]}, "run_times": ["r²SCAN+rVV10 relaxation of the starting surface in our DFT code, with other functionals' single points (128 atoms): 671 s on 16 vCPUs (AMD EPYC 9755).", "r²SCAN+rVV10 relaxations of a gas in our DFT code, with other functionals' single points, 2 runs (2 atoms): 291 to 1,543 s each on 8 vCPUs (AMD EPYC).", "relaxations with the treatment undone, on the learned potential PET-MAD-S (1.6): 45 s on 16 vCPUs (AMD EPYC 9755).", "r²SCAN+rVV10 relaxations of the surfaces that products leave behind, in our DFT code, with other functionals' single points, 2 runs (126 to 132 atoms): 3,069 to 3,593 s each on 16 vCPUs (Intel Xeon, Intel Xeon 6975P-C).", "HSE06 single points in our DFT code, from r²SCAN+rVV10's states, 2 runs (128 to 134 atoms): 34 to 67 s each on one H100.", "a look for atoms to remove, on the learned potential PET-MAD-S (1.6), 2 runs: 87 to 130 s each on 16 vCPUs (AMD EPYC 9755, Intel Xeon 6975P-C).", "basin hopping on the learned potentials PET-MAD-XS and PET-MAD-S (1.6), 6 runs (134 atoms): 1,596 to 3,400 s each on 16 vCPUs (AMD EPYC, Intel Xeon).", "random changes to structures, with no calculation: 13 s on 4 vCPUs (AMD EPYC).", "relaxations with a learned potential, and not DFT, 4 runs (134 atoms): 3 to 36 s each on one shared H100.", "r²SCAN+rVV10 relaxations of a coverage's candidates in our DFT code, with other functionals' single points, 3 runs (134 atoms): 906 to 3,574 s each on 16 vCPUs (AMD EPYC 9755, Intel Xeon 6975P-C)."]}